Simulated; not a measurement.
{"material": "Ni₃Ge on β-Ga₂O₃(010)", "family": "contacts to zinc oxide and gallium oxide", "design": {"semiconductor": "beta-Ga2O3", "face": "(010)", "contact": "Ni3Ge"}, "name": "Ni₃Ge on β-Ga₂O₃(010)", "semiconductor": "beta-Ga2O3", "semiconductor_face": "(010)", "contact": "Ni3Ge", "contact_structure": "Cu₃Au type", "contact_space_group": "Pm-3m", "spin": "none, so any magnetic order is left out", "terminating_element": null, "segregated_element": null, "method": "Periodic cells of alternating semiconductor and contact, each with two interfaces and its own orientation of the contact, which takes the strain. The learned potential PET-MAD chose each cell's endings and arrangement. The DFT code then relaxed all but the semiconductor's middle in r²SCAN (PAW, 480 eV). A barrier joins r²SCAN's Fermi level to the bulk's HSE06 band edges through the electrostatic potential in that middle. It and the interface energy are means of the cell's two interfaces. The interface energy is against the bulk semiconductor and the strained contact, whose strain energy is the learned potential's, at the chemical potentials given, which are in the middle of any range that is left free, and against the pure element for any added atoms. That with no reservoir has each cell at the potentials that favour it least, of those that the two crystals allow. A relaxation has settled once its forces are under 0.12 eV/Å and the next step promises under 0.03 eV, or once they are under 0.35 eV/Å and two steps have gained under 0.03 eV.", "check_against_measurements": {"summary": "This method failed its comparison with measurements on such contacts. Against published electron barriers of 28 contacts on ZnO and β-Ga₂O₃, it was 0.57 eV off (root mean square), and 0.28 eV too low on average. The difference between two contacts was 0.75 eV off, which is worse than the 0.25 eV of predicting none, as it makes barriers vary with the metal far more than measured ones do. Compounds and interface energies are unchecked. That comparison came before the search was made to favour stoichiometric faces, and a rerun of most of its cases was still worse than predicting none. The calculated gaps of ZnO and β-Ga₂O₃ are only 2.50 and 4.19 eV, against a measured 3.35 (as quoted in Allen's thesis, University of Canterbury, 2008) and 4.88 (as quoted by Mock et al., Physical Review B 96, 245205, 2017), so hole barriers are probably too low. So these values are this method's, and aren't known to be a real contact's.", "properties": {}}, "notes": ["every interface is clean and at 0 K; the search lets the outer 3 to 4 Å of each crystal mix, which for a reactive metal can take up most or all of the contact, as that may be only 11 Å thick", "the search is short and can miss the lowest arrangement, and the barriers have no image lowering or band bending", "the k-mesh is shifted to leave out the zone's centre, so states at a band's very edge aren't sampled; a negative barrier means that the Fermi level lies in the band, and its size is rough", "in choosing the cells, any more or less O than a stoichiometric face has was priced at whichever end of the semiconductor's range of chemical potentials favours it least"], "caution": "Some of these results are doubtful; see the notes after them.", "electron_barrier_eV": 1.06, "hole_barrier_eV": 3.13, "hse06_band_gap_eV": 4.19, "interface_energy_J_per_m2": 2.15, "interface_energy_with_no_reservoir_J_per_m2": 2.36, "values_are": "means over the cells", "cells_without_a_result": 0, "barrier_standard_error_eV": 0.19, "barrier_standard_error_is": "from the 0.27 eV by which such a contact's cells usually scatter", "chemical_potentials_against_the_elements_eV": {"Ga": -2.61, "O": -1.74, "Ni": -0.16, "Ge": -0.49}, "cells": [{"contact_face": "(110)", "contact_strains_percent": [5.1, -6.8], "area_angstrom2": 69.1, "formula": "Ga64Ge24Ni64O96", "electron_barrier_eV": 1.14, "hole_barrier_eV": 3.05, "interface_energy_J_per_m2": 2.11, "k_mesh": [6, 2, 1], "largest_force_eV_per_angstrom": 0.026, "relaxation_settled": true, "thickest_mixed_layer_angstrom": 0.0, "contact_atoms": 88, "contact_atoms_over_3.6_angstrom_from_the_semiconductors": 56, "structure_from_the_learned_potential": {"lattice_angstrom": [[5.808, 0.0, 0.0], [2.884, 11.902, 0.0], [1.088, -1.47, 38.941]], "species": ["Ni", "Ge", "Ni", "Ge", "Ni", "Ge", "Ni", "Ge", "Ni", "Ni", "Ni", "Ni", "Ni", "Ni", "Ni", "Ni", "Ge", "Ni", "Ge", "Ni", "Ge", "Ni", "Ni", "Ge", "O", "Ga", "Ga", "O", "O", "O", "O", "Ga", "O", "Ga", "O", "Ga", "Ga", "Ga", "O", "O", "O", "O", "Ga", "O", "O", "O", "O", "Ga", "O", "O", "Ga", "O", "Ga", "Ga", "Ga", "Ga", "Ga", "Ga", "O", "O", "O", "O", "O", "O", "Ga", "Ga", "Ga", "Ga", "O", "O", "O", "O", "O", "O", "Ga", "Ga", "Ga", "Ga", "O", "O", "O", "O", "O", "O", "Ga", "Ga", "Ga", "Ga", "O", "O", "O", "O", "O", "O", "Ga", "Ga", "Ga", "Ga", "O", "O", "O", "O", "O", "O", "Ga", "Ga", "Ga", "Ga", "O", "O", "O", "O", "O", "O", "Ga", "Ga", "Ga", "Ga", "O", "O", "O", "O", "O", "O", "Ga", "Ga", "Ga", "Ga", "O", "O", "O", "O", "O", "O", "Ga", "Ga", "Ga", "Ga", "O", "O", "O", "O", "O", "O", "Ga", "Ga", "O", "O", "Ga", "Ga", "O", "O", "O", "O", "Ga", "Ga", "O", "O", "O", "O", "Ga", "Ga", "O", "O", "O", "Ga", "O", "Ga", "O", "Ga", "O", "O", "Ga", "O", "Ga", "O", "O", "O", "Ga", "O", "O", "O", "Ga", "Ga", "Ge", "Ni", "Ni", "Ge", "Ni", "Ge", "Ni", "Ge", "Ni", "Ni", "Ni", "Ni", "Ni", "Ni", "Ni", "Ni", "Ge", "Ni", "Ge", "Ni", "Ge", "Ge", "Ni", "Ni", "Ni", "Ni", "Ni", "Ni", "Ni", "Ni", "Ni", "Ni", "Ge", "Ge", "Ge", "Ge", "Ni", "Ni", "Ni", "Ni", "Ni", "Ni", "Ni", "Ni", "Ni", "Ni", "Ni", "Ni", "Ge", "Ge", "Ge", "Ge", "Ni", "Ni", "Ni", "Ni", "Ni", "Ni", "Ni", "Ni", "Ni", "Ni", "Ni", "Ni"], "cartesian_positions_angstrom": [[6.913, 8.139, -15.026], [2.934, 9.567, -15.031], [5.551, 2.107, -15.075], [3.693, 0.62, -14.992], [4.75, 11.037, -14.96], [1.561, 3.578, -14.908], [3.344, 5.086, -14.824], [5.131, 6.598, -14.85], [3.595, 2.822, -13.79], [4.886, 8.772, -13.78], [1.736, 1.288, -13.771], [8.474, 11.754, -13.761], [2.975, 7.306, -13.705], [5.508, 4.462, -13.671], [6.568, 10.334, -13.293], [1.568, 5.727, -12.697], [5.537, 2.079, -12.696], [2.919, 9.526, -12.654], [6.804, 8.049, -12.54], [4.951, 6.626, -12.387], [4.541, 11.157, -12.399], [3.666, 0.773, -12.367], [1.674, 3.235, -12.315], [3.603, 4.597, -12.27], [4.456, 7.742, -10.76], [5.935, 5.052, -10.779], [2.833, 6.877, -10.782], [4.26, 0.078, -10.683], [4.324, 11.86, -10.651], [4.281, 4.077, -10.591], [7.171, 8.093, -10.59], [7.374, 10.125, -10.6], [1.517, 3.838, -10.416], [1.402, 1.854, -10.414], [5.9, 9.826, -9.229], [5.643, 7.833, -9.194], [4.352, 1.032, -9.133], [4.35, 10.816, -9.115], [2.833, 5.998, -9.151], [5.88, 5.935, -9.145], [2.728, 9.984, -9.11], [2.802, 2.054, -9.089], [3.004, 4.087, -9.084], [5.951, 1.902, -9.037], [4.487, 7.939, -7.643], [4.402, 11.848, -7.598], [4.293, 0.016, -7.598], [5.819, 4.879, -7.632], [7.097, 8.039, -7.629], [4.206, 3.996, -7.598], [2.872, 7.057, -7.634], [1.588, 3.876, -7.579], [7.33, 9.993, -7.563], [1.366, 1.886, -7.512], [4.343, 10.814, -6.066], [4.342, 1.064, -6.077], [2.988, 4.091, -6.064], [5.697, 7.826, -6.086], [2.74, 9.929, -6.076], [5.943, 1.956, -6.061], [5.922, 9.828, -6.095], [2.768, 2.064, -6.08], [2.849, 6.021, -6.107], [5.846, 5.901, -6.098], [5.802, 4.873, -4.557], [2.89, 7.029, -4.557], [7.328, 10.013, -4.557], [1.364, 1.888, -4.557], [4.192, 3.996, -4.557], [4.5, 7.906, -4.557], [1.58, 3.888, -4.557], [7.111, 8.013, -4.557], [4.309, 0.045, -4.557], [4.382, 11.857, -4.557], [4.339, 10.824, -3.038], [4.352, 1.078, -3.038], [2.982, 4.062, -3.038], [5.709, 7.839, -3.038], [2.729, 9.947, -3.038], [5.962, 1.955, -3.038], [5.926, 9.839, -3.038], [2.766, 2.062, -3.038], [2.847, 5.996, -3.038], [5.844, 5.906, -3.038], [5.802, 4.873, -1.519], [2.89, 7.029, -1.519], [7.328, 10.013, -1.519], [1.364, 1.888, -1.519], [4.192, 3.996, -1.519], [4.5, 7.906, -1.519], [1.58, 3.888, -1.519], [7.111, 8.013, -1.519], [4.309, 0.045, -1.519], [4.382, 11.857, -1.519], [4.339, 10.824, 0.0], [4.352, 1.078, 0.0], [2.982, 4.062, 0.0], [5.709, 7.839, 0.0], [2.729, 9.947, 0.0], [5.962, 1.955, 0.0], [5.926, 9.839, 0.0], [2.766, 2.062, 0.0], [2.847, 5.996, 0.0], [5.844, 5.906, 0.0], [5.802, 4.873, 1.519], [2.89, 7.029, 1.519], [7.328, 10.013, 1.519], [1.364, 1.888, 1.519], [4.192, 3.996, 1.519], [4.5, 7.906, 1.519], [1.58, 3.888, 1.519], [7.111, 8.013, 1.519], [4.309, 0.045, 1.519], [4.382, 11.857, 1.519], [4.339, 10.824, 3.038], [4.352, 1.078, 3.038], [2.982, 4.062, 3.038], [5.709, 7.839, 3.038], [2.729, 9.947, 3.038], [5.962, 1.955, 3.038], [5.926, 9.839, 3.038], [2.766, 2.062, 3.038], [2.847, 5.996, 3.038], [5.844, 5.906, 3.038], [5.802, 4.873, 4.557], [2.89, 7.029, 4.557], [7.328, 10.013, 4.557], [1.364, 1.888, 4.557], [4.192, 3.996, 4.557], [4.5, 7.906, 4.557], [1.58, 3.888, 4.557], [7.111, 8.013, 4.557], [4.309, 0.045, 4.557], [4.382, 11.857, 4.557], [4.342, 10.837, 6.086], [4.352, 1.078, 6.081], [2.984, 4.053, 6.058], [5.71, 7.838, 6.047], [2.732, 9.952, 6.089], [5.963, 1.96, 6.097], [5.924, 9.841, 6.092], [2.766, 2.062, 6.096], [2.842, 5.986, 6.078], [5.853, 5.904, 6.082], [7.334, 10.039, 7.589], [5.806, 4.861, 7.589], [4.484, 7.901, 7.564], [7.118, 8.014, 7.597], [1.352, 1.881, 7.62], [2.881, 7.012, 7.594], [4.201, 3.98, 7.588], [1.579, 3.879, 7.619], [4.386, 11.86, 7.628], [4.312, 0.069, 7.631], [5.712, 7.835, 9.018], [2.989, 4.044, 9.078], [5.932, 9.826, 9.102], [5.866, 5.897, 9.119], [2.834, 5.967, 9.119], [2.746, 9.949, 9.121], [4.358, 10.833, 9.158], [4.333, 1.106, 9.156], [5.945, 1.991, 9.169], [2.751, 2.09, 9.16], [4.494, 7.848, 10.55], [7.352, 10.037, 10.605], [7.153, 8.004, 10.614], [5.81, 4.867, 10.637], [4.19, 4.033, 10.63], [2.894, 6.982, 10.655], [4.418, 11.89, 10.669], [4.29, 0.047, 10.673], [1.29, 1.886, 10.721], [1.55, 3.874, 10.754], [5.749, 7.806, 11.93], [5.857, 9.791, 11.933], [2.819, 10.028, 12.114], [2.821, 2.148, 12.122], [3.025, 4.17, 12.115], [5.79, 5.912, 12.173], [2.811, 6.025, 12.206], [5.911, 1.795, 12.286], [4.47, 11.008, 12.303], [4.288, 0.93, 12.3], [7.944, 10.553, 13.788], [6.009, 9.199, 13.831], [2.214, 6.715, 13.887], [6.003, 5.2, 13.918], [0.586, 0.686, 13.915], [2.447, 2.102, 14.077], [4.374, 3.578, 14.187], [4.068, 8.035, 14.207], [5.915, 11.686, 14.218], [2.219, 4.386, 14.827], [4.04, 10.426, 15.19], [4.131, 5.804, 15.28], [4.417, 1.37, 15.254], [6.08, 7.238, 15.266], [6.336, 2.83, 15.314], [7.934, 8.776, 15.302], [0.77, 0.664, 16.377], [7.684, 11.047, 16.34], [5.903, 9.538, 16.41], [6.214, 5.088, 16.482], [2.234, 6.564, 16.5], [4.384, 3.631, 16.581], [4.084, 8.063, 16.575], [2.551, 2.213, 16.574], [6.074, 7.322, 17.759], [7.864, 8.826, 17.768], [2.404, 4.414, 17.712], [4.253, 5.85, 17.801], [4.582, 1.371, 17.703], [6.384, 2.918, 17.804], [3.85, 10.312, 17.69], [5.65, 11.78, 17.474], [4.046, 8.087, 19.021], [6.232, 5.098, 19.032], [2.586, 2.142, 19.01], [7.656, 11.074, 18.893], [5.855, 9.578, 18.929], [2.242, 6.591, 19.02], [4.381, 3.624, 19.043], [0.799, 0.646, 18.888], [4.236, 5.834, 20.294], [6.031, 7.333, 20.227], [6.393, 2.881, 20.28], [2.405, 4.367, 20.31], [5.672, 11.807, 20.118], [4.6, 1.384, 20.195], [7.83, 8.831, 20.261], [3.848, 10.318, 20.17], [2.227, 6.587, 21.492], [4.398, 3.639, 21.57], [0.8, 0.641, 21.394], [5.85, 9.579, 21.451], [4.016, 8.088, 21.472], [6.239, 5.106, 21.573], [2.601, 2.14, 21.501], [7.667, 11.066, 21.423], [2.4, 4.345, 22.968], [4.227, 5.836, 22.786], [4.609, 1.394, 22.682], [6.409, 2.876, 22.761], [3.872, 10.329, 22.661], [5.692, 11.798, 22.651], [6.03, 7.382, 22.683], [7.848, 8.886, 22.804]]}, "structure_relaxed_in_r2scan": {"lattice_angstrom": [[5.808, 0.0, 0.0], [2.884, 11.902, 0.0], [1.108, -1.474, 38.949]], "species": ["Ni", "Ge", "Ni", "Ge", "Ni", "Ge", "Ni", "Ge", "Ni", "Ni", "Ni", "Ni", "Ni", "Ni", "Ni", "Ni", "Ge", "Ni", "Ge", "Ni", "Ge", "Ni", "Ni", "Ge", "O", "Ga", "Ga", "O", "O", "O", "O", "Ga", "O", "Ga", "O", "Ga", "Ga", "Ga", "O", "O", "O", "O", "Ga", "O", "O", "O", "O", "Ga", "O", "O", "Ga", "O", "Ga", "Ga", "Ga", "Ga", "Ga", "Ga", "O", "O", "O", "O", "O", "O", "Ga", "Ga", "Ga", "Ga", "O", "O", "O", "O", "O", "O", "Ga", "Ga", "Ga", "Ga", "O", "O", "O", "O", "O", "O", "Ga", "Ga", "Ga", "Ga", "O", "O", "O", "O", "O", "O", "Ga", "Ga", "Ga", "Ga", "O", "O", "O", "O", "O", "O", "Ga", "Ga", "Ga", "Ga", "O", "O", "O", "O", "O", "O", "Ga", "Ga", "Ga", "Ga", "O", "O", "O", "O", "O", "O", "Ga", "Ga", "Ga", "Ga", "O", "O", "O", "O", "O", "O", "Ga", "Ga", "Ga", "Ga", "O", "O", "O", "O", "O", "O", "Ga", "Ga", "O", "O", "Ga", "Ga", "O", "O", "O", "O", "Ga", "Ga", "O", "O", "O", "O", "Ga", "Ga", "O", "O", "O", "Ga", "O", "Ga", "O", "Ga", "O", "O", "Ga", "O", "Ga", "O", "O", "O", "Ga", "O", "O", "O", "Ga", "Ga", "Ge", "Ni", "Ni", "Ge", "Ni", "Ge", "Ni", "Ge", "Ni", "Ni", "Ni", "Ni", "Ni", "Ni", "Ni", "Ni", "Ge", "Ni", "Ge", "Ni", "Ge", "Ge", "Ni", "Ni", "Ni", "Ni", "Ni", "Ni", "Ni", "Ni", "Ni", "Ni", "Ge", "Ge", "Ge", "Ge", "Ni", "Ni", "Ni", "Ni", "Ni", "Ni", "Ni", "Ni", "Ni", "Ni", "Ni", "Ni", "Ge", "Ge", "Ge", "Ge", "Ni", "Ni", "Ni", "Ni", "Ni", "Ni", "Ni", "Ni", "Ni", "Ni", "Ni", "Ni"], "cartesian_positions_angstrom": [[6.862, 8.149, -15.054], [2.888, 9.576, -15.046], [5.524, 2.139, -15.096], [3.656, 0.636, -14.981], [4.704, 11.044, -14.993], [1.538, 3.594, -14.884], [3.298, 5.112, -14.805], [5.1, 6.607, -14.832], [3.556, 2.834, -13.803], [4.862, 8.805, -13.792], [1.69, 1.289, -13.777], [8.462, 11.776, -13.771], [2.928, 7.332, -13.734], [5.463, 4.447, -13.65], [6.552, 10.356, -13.418], [1.555, 5.75, -12.71], [5.494, 2.094, -12.713], [2.879, 9.555, -12.656], [6.78, 8.086, -12.54], [4.924, 6.654, -12.392], [4.535, 11.17, -12.421], [3.635, 0.786, -12.377], [1.649, 3.218, -12.288], [3.578, 4.588, -12.262], [4.429, 7.773, -10.715], [5.944, 5.063, -10.799], [2.818, 6.897, -10.777], [4.222, 0.057, -10.671], [4.303, 11.834, -10.649], [4.27, 4.099, -10.589], [7.138, 8.096, -10.573], [7.427, 10.117, -10.587], [1.505, 3.84, -10.379], [1.456, 1.831, -10.428], [5.922, 9.828, -9.177], [5.63, 7.839, -9.195], [4.372, 1.023, -9.142], [4.366, 10.813, -9.11], [2.824, 5.998, -9.146], [5.869, 5.944, -9.146], [2.75, 9.972, -9.076], [2.82, 2.052, -9.067], [3.0, 4.088, -9.092], [5.977, 1.881, -9.052], [4.488, 7.924, -7.624], [4.409, 11.853, -7.591], [4.307, 0.017, -7.595], [5.82, 4.893, -7.642], [7.1, 8.029, -7.6], [4.206, 4.013, -7.597], [2.873, 7.047, -7.633], [1.587, 3.883, -7.562], [7.324, 9.989, -7.57], [1.371, 1.89, -7.526], [4.341, 10.818, -6.071], [4.344, 1.061, -6.084], [2.99, 4.086, -6.075], [5.704, 7.827, -6.095], [2.734, 9.942, -6.065], [5.95, 1.946, -6.057], [5.923, 9.834, -6.076], [2.769, 2.062, -6.068], [2.851, 6.016, -6.096], [5.842, 5.9, -6.091], [5.802, 4.873, -4.557], [2.89, 7.029, -4.557], [7.328, 10.013, -4.557], [1.364, 1.888, -4.557], [4.192, 3.996, -4.557], [4.5, 7.906, -4.557], [1.58, 3.888, -4.557], [7.111, 8.013, -4.557], [4.309, 0.045, -4.557], [4.382, 11.857, -4.557], [4.339, 10.824, -3.038], [4.352, 1.078, -3.038], [2.982, 4.062, -3.038], [5.709, 7.839, -3.038], [2.729, 9.947, -3.038], [5.962, 1.955, -3.038], [5.926, 9.839, -3.038], [2.766, 2.062, -3.038], [2.847, 5.996, -3.038], [5.844, 5.906, -3.038], [5.802, 4.873, -1.519], [2.89, 7.029, -1.519], [7.328, 10.013, -1.519], [1.364, 1.888, -1.519], [4.192, 3.996, -1.519], [4.5, 7.906, -1.519], [1.58, 3.888, -1.519], [7.111, 8.013, -1.519], [4.309, 0.045, -1.519], [4.382, 11.857, -1.519], [4.339, 10.824, 0.0], [4.352, 1.078, 0.0], [2.982, 4.062, 0.0], [5.709, 7.839, 0.0], [2.729, 9.947, 0.0], [5.962, 1.955, 0.0], [5.926, 9.839, 0.0], [2.766, 2.062, 0.0], [2.847, 5.996, 0.0], [5.844, 5.906, 0.0], [5.802, 4.873, 1.519], [2.89, 7.029, 1.519], [7.328, 10.013, 1.519], [1.364, 1.888, 1.519], [4.192, 3.996, 1.519], [4.5, 7.906, 1.519], [1.58, 3.888, 1.519], [7.111, 8.013, 1.519], [4.309, 0.045, 1.519], [4.382, 11.857, 1.519], [4.339, 10.824, 3.038], [4.352, 1.078, 3.038], [2.982, 4.062, 3.038], [5.709, 7.839, 3.038], [2.729, 9.947, 3.038], [5.962, 1.955, 3.038], [5.926, 9.839, 3.038], [2.766, 2.062, 3.038], [2.847, 5.996, 3.038], [5.844, 5.906, 3.038], [5.802, 4.873, 4.557], [2.89, 7.029, 4.557], [7.328, 10.013, 4.557], [1.364, 1.888, 4.557], [4.192, 3.996, 4.557], [4.5, 7.906, 4.557], [1.58, 3.888, 4.557], [7.111, 8.013, 4.557], [4.309, 0.045, 4.557], [4.382, 11.857, 4.557], [4.345, 10.839, 6.093], [4.354, 1.075, 6.088], [2.982, 4.05, 6.068], [5.713, 7.844, 6.058], [2.732, 9.96, 6.079], [5.969, 1.946, 6.088], [5.93, 9.845, 6.076], [2.767, 2.056, 6.076], [2.845, 5.985, 6.07], [5.849, 5.908, 6.074], [7.342, 10.033, 7.596], [5.806, 4.865, 7.586], [4.494, 7.891, 7.566], [7.122, 8.011, 7.58], [1.36, 1.877, 7.623], [2.888, 7.005, 7.595], [4.2, 3.987, 7.578], [1.58, 3.879, 7.595], [4.388, 11.855, 7.626], [4.316, 0.061, 7.623], [5.722, 7.838, 9.036], [2.985, 4.034, 9.085], [5.938, 9.83, 9.083], [5.877, 5.9, 9.105], [2.853, 5.963, 9.109], [2.751, 9.962, 9.119], [4.366, 10.841, 9.174], [4.34, 1.096, 9.158], [5.954, 1.973, 9.151], [2.759, 2.077, 9.119], [4.524, 7.825, 10.566], [7.354, 10.036, 10.612], [7.175, 7.999, 10.585], [5.836, 4.86, 10.624], [4.22, 4.018, 10.591], [2.918, 6.968, 10.656], [4.414, 11.899, 10.674], [4.291, 0.046, 10.668], [1.286, 1.891, 10.723], [1.583, 3.876, 10.697], [5.81, 7.778, 11.942], [5.855, 9.789, 11.89], [2.818, 10.05, 12.108], [2.797, 2.148, 12.104], [3.095, 4.158, 12.105], [5.776, 5.878, 12.166], [2.771, 5.998, 12.183], [5.892, 1.821, 12.242], [4.491, 11.015, 12.325], [4.28, 0.944, 12.3], [7.931, 10.538, 13.778], [5.998, 9.175, 13.799], [2.19, 6.728, 13.886], [6.004, 5.209, 13.937], [0.578, 0.705, 13.921], [2.438, 2.134, 14.078], [4.346, 3.601, 14.192], [4.037, 8.042, 14.214], [5.912, 11.704, 14.234], [2.212, 4.406, 14.942], [4.006, 10.396, 15.168], [4.131, 5.82, 15.295], [4.387, 1.384, 15.284], [6.045, 7.236, 15.266], [6.328, 2.852, 15.326], [7.905, 8.783, 15.312], [0.763, 0.662, 16.356], [7.66, 11.065, 16.333], [5.893, 9.553, 16.387], [6.186, 5.088, 16.513], [2.209, 6.577, 16.481], [4.359, 3.631, 16.6], [4.071, 8.092, 16.586], [2.518, 2.214, 16.606], [6.057, 7.334, 17.756], [7.848, 8.836, 17.783], [2.386, 4.432, 17.702], [4.229, 5.871, 17.799], [4.57, 1.385, 17.705], [6.361, 2.93, 17.83], [3.825, 10.337, 17.679], [5.64, 11.784, 17.47], [4.028, 8.101, 19.023], [6.21, 5.11, 19.044], [2.564, 2.153, 19.03], [7.636, 11.088, 18.89], [5.832, 9.599, 18.915], [2.224, 6.602, 19.016], [4.359, 3.637, 19.055], [0.783, 0.657, 18.882], [4.217, 5.845, 20.3], [6.01, 7.349, 20.216], [6.369, 2.888, 20.298], [2.383, 4.374, 20.301], [5.651, 11.818, 20.131], [4.573, 1.395, 20.191], [7.808, 8.843, 20.266], [3.828, 10.326, 20.174], [2.21, 6.588, 21.484], [4.373, 3.657, 21.59], [0.78, 0.65, 21.38], [5.826, 9.598, 21.442], [3.994, 8.102, 21.471], [6.223, 5.115, 21.583], [2.575, 2.158, 21.534], [7.651, 11.078, 21.425], [2.388, 4.35, 22.984], [4.215, 5.85, 22.79], [4.597, 1.403, 22.671], [6.38, 2.904, 22.79], [3.844, 10.35, 22.674], [5.678, 11.808, 22.655], [6.006, 7.392, 22.665], [7.824, 8.9, 22.806]]}}, {"contact_face": "(110)", "contact_strains_percent": [4.9, -6.7], "area_angstrom2": 69.1, "formula": "Ga60Ge26Ni64O90", "electron_barrier_eV": 0.97, "hole_barrier_eV": 3.21, "interface_energy_J_per_m2": 2.19, "rough_electron_barriers_at_the_semiconductors_upper_and_lower_faces_from_the_field_in_its_middle_eV": [0.81, 1.13], "k_mesh": [6, 2, 1], "largest_force_eV_per_angstrom": 0.095, "relaxation_settled": true, "thickest_mixed_layer_angstrom": 0.0, "contact_atoms": 90, "contact_atoms_over_3.6_angstrom_from_the_semiconductors": 62, "structure_from_the_learned_potential": {"lattice_angstrom": [[5.808, 0.0, 0.0], [2.884, 11.902, 0.0], [-0.71, 1.981, 38.091]], "species": ["Ge", "Ni", "Ni", "Ni", "Ge", "Ge", "Ni", "Ge", "Ni", "Ni", "Ni", "Ni", "Ni", "Ni", "Ni", "Ni", "Ge", "Ge", "Ni", "Ni", "Ge", "Ni", "Ge", "Ni", "Ge", "O", "Ga", "O", "O", "Ga", "Ga", "O", "Ga", "O", "O", "O", "Ga", "Ga", "O", "O", "O", "Ga", "O", "O", "Ga", "O", "O", "Ga", "O", "O", "O", "Ga", "O", "Ga", "Ga", "Ga", "Ga", "Ga", "Ga", "O", "O", "O", "O", "O", "O", "Ga", "Ga", "Ga", "Ga", "O", "O", "O", "O", "O", "O", "Ga", "Ga", "Ga", "Ga", "O", "O", "O", "O", "O", "O", "Ga", "Ga", "Ga", "Ga", "O", "O", "O", "O", "O", "O", "Ga", "Ga", "Ga", "Ga", "O", "O", "O", "O", "O", "O", "Ga", "Ga", "Ga", "Ga", "O", "O", "O", "O", "O", "O", "Ga", "Ga", "Ga", "Ga", "O", "O", "O", "O", "O", "O", "Ga", "Ga", "Ga", "Ga", "O", "O", "O", "O", "O", "O", "Ga", "Ga", "Ga", "Ga", "O", "O", "O", "O", "O", "O", "Ga", "Ga", "O", "O", "Ga", "O", "Ga", "O", "O", "O", "Ga", "O", "Ga", "Ga", "O", "O", "Ga", "O", "O", "O", "Ga", "O", "O", "O", "Ga", "O", "O", "Ga", "Ga", "O", "Ge", "Ni", "Ni", "Ge", "Ni", "Ni", "Ge", "Ge", "Ge", "Ni", "Ni", "Ni", "Ni", "Ni", "Ni", "Ni", "Ni", "Ge", "Ge", "Ni", "Ni", "Ge", "Ni", "Ge", "Ni", "Ni", "Ni", "Ni", "Ni", "Ni", "Ni", "Ni", "Ni", "Ge", "Ge", "Ge", "Ge", "Ni", "Ni", "Ni", "Ni", "Ni", "Ni", "Ni", "Ni", "Ni", "Ni", "Ni", "Ni", "Ge", "Ge", "Ge", "Ge", "Ni", "Ni", "Ni", "Ni", "Ni", "Ni", "Ni", "Ni", "Ni", "Ni", "Ni", "Ni"], "cartesian_positions_angstrom": [[4.052, 7.068, -15.36], [4.422, 11.56, -15.255], [2.235, 8.574, -15.347], [5.854, 5.536, -15.34], [6.269, 10.112, -15.252], [1.884, 4.06, -15.185], [3.686, 2.583, -15.092], [5.556, 1.163, -15.038], [2.044, 6.279, -14.156], [6.028, 7.777, -14.05], [3.88, 4.77, -14.004], [3.46, 0.404, -13.918], [4.294, 9.399, -13.969], [8.326, 10.936, -13.876], [5.806, 3.297, -13.874], [1.915, 2.078, -13.1], [2.316, 8.638, -13.033], [5.856, 5.615, -12.963], [3.906, 6.953, -12.889], [6.332, 10.072, -12.769], [4.494, 11.622, -12.58], [5.364, 1.176, -12.468], [3.947, 3.043, -12.361], [2.105, 4.7, -12.293], [5.467, 8.277, -11.749], [4.578, 0.344, -10.81], [2.783, 6.895, -10.806], [4.537, 11.859, -10.686], [4.33, 3.806, -10.612], [1.388, 1.912, -10.614], [7.179, 10.41, -10.61], [6.863, 7.725, -10.576], [5.843, 4.874, -10.597], [1.614, 3.888, -10.526], [4.319, 8.073, -10.344], [2.637, 10.045, -9.228], [4.413, 1.175, -9.183], [4.297, 10.813, -9.179], [2.857, 5.985, -9.178], [2.787, 2.062, -9.149], [5.925, 9.901, -9.136], [2.991, 4.053, -9.103], [6.039, 2.0, -9.097], [5.75, 5.849, -9.063], [5.729, 7.791, -8.974], [4.316, 0.102, -7.659], [4.371, 11.83, -7.637], [2.903, 7.02, -7.634], [4.186, 3.946, -7.591], [7.134, 8.031, -7.615], [1.6, 3.878, -7.576], [7.311, 10.069, -7.602], [4.49, 7.94, -7.542], [1.404, 1.862, -7.567], [5.801, 4.8, -7.55], [4.34, 10.828, -6.084], [4.362, 1.073, -6.086], [2.974, 4.066, -6.058], [5.714, 7.838, -6.034], [2.721, 9.961, -6.107], [5.967, 1.962, -6.084], [5.931, 9.847, -6.097], [2.769, 2.046, -6.081], [2.853, 6.006, -6.1], [5.852, 5.902, -6.083], [5.802, 4.873, -4.557], [2.89, 7.029, -4.557], [7.328, 10.013, -4.557], [1.364, 1.888, -4.557], [4.192, 3.996, -4.557], [4.5, 7.906, -4.557], [1.58, 3.888, -4.557], [7.111, 8.013, -4.557], [4.309, 0.045, -4.557], [4.382, 11.857, -4.557], [4.339, 10.824, -3.038], [4.352, 1.078, -3.038], [2.982, 4.062, -3.038], [5.709, 7.839, -3.038], [2.729, 9.947, -3.038], [5.962, 1.955, -3.038], [5.926, 9.839, -3.038], [2.766, 2.062, -3.038], [2.847, 5.996, -3.038], [5.844, 5.906, -3.038], [5.802, 4.873, -1.519], [2.89, 7.029, -1.519], [7.328, 10.013, -1.519], [1.364, 1.888, -1.519], [4.192, 3.996, -1.519], [4.5, 7.906, -1.519], [1.58, 3.888, -1.519], [7.111, 8.013, -1.519], [4.309, 0.045, -1.519], [4.382, 11.857, -1.519], [4.339, 10.824, 0.0], [4.352, 1.078, 0.0], [2.982, 4.062, 0.0], [5.709, 7.839, 0.0], [2.729, 9.947, 0.0], [5.962, 1.955, 0.0], [5.926, 9.839, 0.0], [2.766, 2.062, 0.0], [2.847, 5.996, 0.0], [5.844, 5.906, 0.0], [5.802, 4.873, 1.519], [2.89, 7.029, 1.519], [7.328, 10.013, 1.519], [1.364, 1.888, 1.519], [4.192, 3.996, 1.519], [4.5, 7.906, 1.519], [1.58, 3.888, 1.519], [7.111, 8.013, 1.519], [4.309, 0.045, 1.519], [4.382, 11.857, 1.519], [4.339, 10.824, 3.038], [4.352, 1.078, 3.038], [2.982, 4.062, 3.038], [5.709, 7.839, 3.038], [2.729, 9.947, 3.038], [5.962, 1.955, 3.038], [5.926, 9.839, 3.038], [2.766, 2.062, 3.038], [2.847, 5.996, 3.038], [5.844, 5.906, 3.038], [5.802, 4.873, 4.557], [2.89, 7.029, 4.557], [7.328, 10.013, 4.557], [1.364, 1.888, 4.557], [4.192, 3.996, 4.557], [4.5, 7.906, 4.557], [1.58, 3.888, 4.557], [7.111, 8.013, 4.557], [4.309, 0.045, 4.557], [4.382, 11.857, 4.557], [4.34, 10.83, 6.077], [4.348, 1.085, 6.059], [2.976, 4.089, 6.047], [5.71, 7.817, 6.062], [2.732, 9.948, 6.08], [5.954, 1.977, 6.079], [5.925, 9.846, 6.096], [2.763, 2.071, 6.105], [2.852, 6.012, 6.112], [5.836, 5.879, 6.103], [7.304, 10.03, 7.551], [1.371, 1.878, 7.557], [1.572, 3.891, 7.586], [7.099, 8.0, 7.6], [5.775, 4.848, 7.62], [4.51, 7.904, 7.592], [2.891, 7.054, 7.647], [4.323, 0.09, 7.609], [4.388, 11.854, 7.626], [4.173, 3.962, 7.632], [2.889, 4.133, 9.039], [2.696, 9.9, 9.065], [5.711, 7.776, 9.095], [4.423, 1.186, 9.086], [5.905, 9.831, 9.111], [6.031, 2.066, 9.118], [4.302, 10.763, 9.123], [5.845, 5.85, 9.166], [2.93, 6.012, 9.188], [2.828, 2.13, 9.205], [7.256, 9.896, 10.507], [4.382, 0.107, 10.555], [7.135, 7.944, 10.573], [4.474, 7.921, 10.572], [1.46, 2.039, 10.61], [1.776, 3.999, 10.632], [4.235, 11.791, 10.636], [6.032, 5.069, 10.814], [2.947, 6.906, 10.874], [4.529, 4.006, 11.123], [5.717, 0.038, 11.809], [5.655, 8.385, 12.017], [2.898, 4.846, 12.27], [4.849, 3.164, 12.813], [7.417, 10.279, 12.832], [0.906, 1.745, 12.878], [6.782, 6.159, 12.917], [3.561, 8.99, 12.988], [2.713, 0.119, 13.043], [3.143, 6.818, 13.852], [2.92, 2.498, 13.963], [1.022, 3.931, 14.022], [4.655, 0.906, 14.049], [4.839, 5.248, 14.071], [7.085, 8.217, 14.066], [3.552, 11.303, 14.112], [5.411, 9.852, 14.118], [5.126, 7.539, 15.268], [2.955, 4.566, 15.325], [6.923, 6.049, 15.328], [3.339, 9.037, 15.338], [0.866, 1.653, 15.366], [4.845, 3.096, 15.366], [7.37, 10.565, 15.379], [2.663, 0.162, 15.423], [4.669, 0.885, 16.602], [3.555, 11.286, 16.618], [1.002, 3.844, 16.619], [2.843, 2.374, 16.592], [3.154, 6.78, 16.489], [4.968, 5.298, 16.61], [5.352, 9.783, 16.589], [7.157, 8.286, 16.567], [4.82, 3.107, 17.885], [6.968, 6.058, 17.843], [3.344, 9.035, 17.826], [2.664, 0.143, 17.894], [0.846, 1.629, 17.855], [2.983, 4.583, 17.858], [5.142, 7.538, 17.776], [7.351, 10.54, 17.829], [2.835, 2.372, 19.13], [4.657, 0.888, 19.116], [4.972, 5.319, 19.12], [1.001, 3.841, 19.157], [7.139, 8.283, 19.039], [3.149, 6.803, 19.048], [3.544, 11.299, 19.102], [5.346, 9.793, 19.062], [2.981, 4.571, 20.41], [5.145, 7.535, 20.285], [7.347, 10.55, 20.288], [0.842, 1.638, 20.376], [4.83, 3.107, 20.422], [6.962, 6.049, 20.37], [3.343, 9.04, 20.286], [2.656, 0.145, 20.375], [0.98, 3.863, 21.76], [2.838, 2.41, 21.662], [3.134, 6.795, 21.569], [4.95, 5.301, 21.647], [5.336, 9.794, 21.541], [7.141, 8.308, 21.49], [4.647, 0.9, 21.63], [3.537, 11.293, 21.591]]}, "structure_relaxed_in_r2scan": {"lattice_angstrom": [[5.808, 0.0, 0.0], [2.884, 11.902, 0.0], [-0.754, 2.012, 38.11]], "species": ["Ge", "Ni", "Ni", "Ni", "Ge", "Ge", "Ni", "Ge", "Ni", "Ni", "Ni", "Ni", "Ni", "Ni", "Ni", "Ni", "Ge", "Ge", "Ni", "Ni", "Ge", "Ni", "Ge", "Ni", "Ge", "O", "Ga", "O", "O", "Ga", "Ga", "O", "Ga", "O", "O", "O", "Ga", "Ga", "O", "O", "O", "Ga", "O", "O", "Ga", "O", "O", "Ga", "O", "O", "O", "Ga", "O", "Ga", "Ga", "Ga", "Ga", "Ga", "Ga", "O", "O", "O", "O", "O", "O", "Ga", "Ga", "Ga", "Ga", "O", "O", "O", "O", "O", "O", "Ga", "Ga", "Ga", "Ga", "O", "O", "O", "O", "O", "O", "Ga", "Ga", "Ga", "Ga", "O", "O", "O", "O", "O", "O", "Ga", "Ga", "Ga", "Ga", "O", "O", "O", "O", "O", "O", "Ga", "Ga", "Ga", "Ga", "O", "O", "O", "O", "O", "O", "Ga", "Ga", "Ga", "Ga", "O", "O", "O", "O", "O", "O", "Ga", "Ga", "Ga", "Ga", "O", "O", "O", "O", "O", "O", "Ga", "Ga", "Ga", "Ga", "O", "O", "O", "O", "O", "O", "Ga", "Ga", "O", "O", "Ga", "O", "Ga", "O", "O", "O", "Ga", "O", "Ga", "Ga", "O", "O", "Ga", "O", "O", "O", "Ga", "O", "O", "O", "Ga", "O", "O", "Ga", "Ga", "O", "Ge", "Ni", "Ni", "Ge", "Ni", "Ni", "Ge", "Ge", "Ge", "Ni", "Ni", "Ni", "Ni", "Ni", "Ni", "Ni", "Ni", "Ge", "Ge", "Ni", "Ni", "Ge", "Ni", "Ge", "Ni", "Ni", "Ni", "Ni", "Ni", "Ni", "Ni", "Ni", "Ni", "Ge", "Ge", "Ge", "Ge", "Ni", "Ni", "Ni", "Ni", "Ni", "Ni", "Ni", "Ni", "Ni", "Ni", "Ni", "Ni", "Ge", "Ge", "Ge", "Ge", "Ni", "Ni", "Ni", "Ni", "Ni", "Ni", "Ni", "Ni", "Ni", "Ni", "Ni", "Ni"], "cartesian_positions_angstrom": [[4.086, 7.053, -15.37], [4.436, 11.521, -15.268], [2.255, 8.559, -15.369], [5.891, 5.511, -15.361], [6.321, 10.138, -15.222], [1.904, 4.013, -15.173], [3.712, 2.563, -15.13], [5.594, 1.16, -14.993], [2.07, 6.268, -14.177], [6.07, 7.762, -14.057], [3.885, 4.762, -14.047], [3.484, 0.409, -13.944], [4.312, 9.35, -14.042], [8.359, 10.906, -13.905], [5.795, 3.324, -13.881], [1.943, 2.106, -13.138], [2.333, 8.654, -13.049], [5.89, 5.591, -12.98], [3.938, 6.94, -12.906], [6.323, 10.094, -12.766], [4.517, 11.647, -12.579], [5.406, 1.175, -12.486], [3.966, 3.035, -12.362], [2.18, 4.774, -12.241], [5.473, 8.312, -11.758], [4.576, 0.34, -10.783], [2.774, 6.846, -10.816], [4.536, 11.884, -10.677], [4.325, 3.812, -10.603], [1.318, 1.938, -10.63], [7.148, 10.412, -10.607], [6.865, 7.713, -10.575], [5.836, 4.912, -10.607], [1.598, 3.907, -10.498], [4.309, 8.05, -10.357], [2.628, 10.044, -9.213], [4.39, 1.178, -9.18], [4.282, 10.824, -9.19], [2.852, 5.974, -9.151], [2.768, 2.072, -9.121], [5.902, 9.893, -9.094], [2.992, 4.049, -9.114], [6.01, 2.015, -9.071], [5.74, 5.86, -9.045], [5.709, 7.796, -8.989], [4.303, 0.098, -7.65], [4.356, 11.838, -7.633], [2.892, 7.014, -7.634], [4.181, 3.953, -7.578], [7.118, 8.025, -7.594], [1.596, 3.884, -7.547], [7.304, 10.065, -7.611], [4.48, 7.933, -7.532], [1.4, 1.87, -7.581], [5.798, 4.804, -7.554], [4.335, 10.834, -6.096], [4.361, 1.072, -6.094], [2.971, 4.064, -6.072], [5.713, 7.841, -6.052], [2.712, 9.974, -6.097], [5.97, 1.95, -6.071], [5.927, 9.852, -6.074], [2.766, 2.044, -6.06], [2.848, 6.004, -6.086], [5.843, 5.903, -6.072], [5.802, 4.873, -4.557], [2.89, 7.029, -4.557], [7.328, 10.013, -4.557], [1.364, 1.888, -4.557], [4.192, 3.996, -4.557], [4.5, 7.906, -4.557], [1.58, 3.888, -4.557], [7.111, 8.013, -4.557], [4.309, 0.045, -4.557], [4.382, 11.857, -4.557], [4.339, 10.824, -3.038], [4.352, 1.078, -3.038], [2.982, 4.062, -3.038], [5.709, 7.839, -3.038], [2.729, 9.947, -3.038], [5.962, 1.955, -3.038], [5.926, 9.839, -3.038], [2.766, 2.062, -3.038], [2.847, 5.996, -3.038], [5.844, 5.906, -3.038], [5.802, 4.873, -1.519], [2.89, 7.029, -1.519], [7.328, 10.013, -1.519], [1.364, 1.888, -1.519], [4.192, 3.996, -1.519], [4.5, 7.906, -1.519], [1.58, 3.888, -1.519], [7.111, 8.013, -1.519], [4.309, 0.045, -1.519], [4.382, 11.857, -1.519], [4.339, 10.824, 0.0], [4.352, 1.078, 0.0], [2.982, 4.062, 0.0], [5.709, 7.839, 0.0], [2.729, 9.947, 0.0], [5.962, 1.955, 0.0], [5.926, 9.839, 0.0], [2.766, 2.062, 0.0], [2.847, 5.996, 0.0], [5.844, 5.906, 0.0], [5.802, 4.873, 1.519], [2.89, 7.029, 1.519], [7.328, 10.013, 1.519], [1.364, 1.888, 1.519], [4.192, 3.996, 1.519], [4.5, 7.906, 1.519], [1.58, 3.888, 1.519], [7.111, 8.013, 1.519], [4.309, 0.045, 1.519], [4.382, 11.857, 1.519], [4.339, 10.824, 3.038], [4.352, 1.078, 3.038], [2.982, 4.062, 3.038], [5.709, 7.839, 3.038], [2.729, 9.947, 3.038], [5.962, 1.955, 3.038], [5.926, 9.839, 3.038], [2.766, 2.062, 3.038], [2.847, 5.996, 3.038], [5.844, 5.906, 3.038], [5.802, 4.873, 4.557], [2.89, 7.029, 4.557], [7.328, 10.013, 4.557], [1.364, 1.888, 4.557], [4.192, 3.996, 4.557], [4.5, 7.906, 4.557], [1.58, 3.888, 4.557], [7.111, 8.013, 4.557], [4.309, 0.045, 4.557], [4.382, 11.857, 4.557], [4.344, 10.833, 6.086], [4.355, 1.084, 6.067], [2.979, 4.084, 6.067], [5.716, 7.817, 6.076], [2.734, 9.958, 6.064], [5.966, 1.962, 6.071], [5.93, 9.847, 6.071], [2.766, 2.065, 6.079], [2.856, 6.009, 6.097], [5.836, 5.878, 6.093], [7.314, 10.023, 7.556], [1.381, 1.875, 7.573], [1.586, 3.892, 7.568], [7.112, 7.995, 7.567], [5.789, 4.846, 7.625], [4.52, 7.896, 7.583], [2.902, 7.042, 7.65], [4.326, 0.077, 7.595], [4.392, 11.851, 7.621], [4.182, 3.968, 7.618], [2.913, 4.119, 9.059], [2.718, 9.9, 9.045], [5.727, 7.778, 9.102], [4.407, 1.16, 9.089], [5.926, 9.83, 9.076], [6.004, 2.056, 9.089], [4.322, 10.762, 9.134], [5.861, 5.859, 9.146], [2.947, 5.998, 9.167], [2.809, 2.109, 9.162], [7.283, 9.888, 10.502], [4.367, 0.078, 10.546], [7.164, 7.941, 10.53], [4.493, 7.925, 10.562], [1.415, 2.041, 10.605], [1.769, 3.978, 10.597], [4.242, 11.79, 10.632], [6.052, 5.094, 10.815], [2.972, 6.882, 10.876], [4.532, 4.024, 11.079], [5.707, 0.042, 11.824], [5.677, 8.457, 12.001], [2.89, 4.887, 12.3], [4.821, 3.212, 12.796], [7.441, 10.25, 12.844], [0.847, 1.775, 12.872], [6.766, 6.154, 12.933], [3.574, 8.963, 12.992], [2.685, 0.162, 13.067], [3.09, 6.832, 13.907], [2.903, 2.528, 13.946], [0.985, 3.933, 14.076], [4.625, 0.903, 14.082], [4.818, 5.27, 14.109], [7.036, 8.224, 14.095], [3.539, 11.332, 14.153], [5.402, 9.889, 14.113], [5.096, 7.535, 15.269], [2.925, 4.57, 15.328], [6.898, 6.06, 15.37], [3.33, 9.055, 15.337], [0.868, 1.692, 15.34], [4.812, 3.094, 15.372], [7.35, 10.573, 15.376], [2.647, 0.176, 15.456], [4.663, 0.898, 16.599], [3.542, 11.289, 16.635], [0.976, 3.848, 16.641], [2.823, 2.385, 16.607], [3.136, 6.792, 16.502], [4.934, 5.291, 16.629], [5.337, 9.789, 16.586], [7.142, 8.301, 16.587], [4.802, 3.118, 17.904], [6.941, 6.063, 17.859], [3.328, 9.038, 17.83], [2.655, 0.156, 17.916], [0.828, 1.631, 17.849], [2.955, 4.589, 17.874], [5.124, 7.545, 17.785], [7.342, 10.549, 17.822], [2.817, 2.377, 19.132], [4.641, 0.894, 19.11], [4.954, 5.33, 19.132], [0.982, 3.845, 19.179], [7.121, 8.29, 19.054], [3.125, 6.807, 19.048], [3.533, 11.312, 19.116], [5.333, 9.803, 19.052], [2.964, 4.572, 20.422], [5.13, 7.539, 20.292], [7.334, 10.559, 20.286], [0.834, 1.649, 20.382], [4.81, 3.108, 20.436], [6.948, 6.05, 20.396], [3.329, 9.048, 20.281], [2.644, 0.143, 20.404], [0.955, 3.853, 21.791], [2.82, 2.409, 21.653], [3.129, 6.807, 21.563], [4.938, 5.302, 21.659], [5.318, 9.792, 21.541], [7.138, 8.319, 21.502], [4.638, 0.907, 21.62], [3.521, 11.29, 21.588]]}}], "notes_on_the_results": {"notes": ["the search could add or remove atoms at the chemical potentials given, as if from a reservoir, and the interface energy includes what that gained; had the two crystals been their only source, with pure elements left over, the same cells would give 2.36 J/m², or less if those elements reacted in turn", "the valence edge is the highest level on the k-mesh, without spin–orbit coupling, so the gap and the hole barrier may be a little over this method's converged values"]}, "run_times": ["structure search with the learned potential PET-MAD, 2 runs (240 to 248 atoms): 889 to 904 s each on 16 vCPUs (Intel Xeon).", "r²SCAN relaxation, 2 runs (240 to 248 atoms): 1,306 to 1,332 s each on 16 vCPUs (Intel Xeon).", "r²SCAN single point (248 atoms): 1,033 s on 60 vCPUs (Intel Xeon).", "r²SCAN single point (240 atoms): 344 s on 60 vCPUs (Intel Xeon)."]}